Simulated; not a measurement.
{"formula": "Zr2AgAl2", "space_group": "P4/mbm", "property": "optical response and colour of a metal", "method": {"name": "r²SCAN", "program": "dft", "known_error": "In our tests on 21 metals, its reflectance near 633 nm missed the measured one by 4 percentage points in the median, but by 19 to 28 in copper, TiN and AuAl₂, and in an earlier test by 38 in VN."}, "notes": ["The spectrum is that of independent particles, without local fields or spin–orbit coupling. The free electrons' damping isn't calculated, but taken as 0.1 eV. The transitions between bands are smeared by 0.1 eV, and their lifetimes, which would smooth peaks and dips, are left out.", "A reflectance is a flat surface's at normal incidence, and the colour is that of its mirror reflection in daylight. They and ε are means over polarisations. The film is free-standing and has that mean ε, and the sunlight is AM1.5G. The sphere is far smaller than the wavelength, and a value for a range is a mean over photon energy.", "r²SCAN puts the filled d bands of Ag too high, so any transitions from them begin too low, in a true metal by some tenths of an eV.", "The lowest plasmon is taken as the first energy at which ε₁ rises through zero with an ε₂ under 2, or under 5 if that zero is sharp. The strongest peak of energy loss can lie far higher. Over 8 eV ε₁ often grazes zero, so the plasmon can be many eV wide, and another zero could have counted. Its energy hasn't been tested against measurement."], "structure": {"cell": {"a": 6.659, "c": 4.305}, "sites": [["Zr", "4g", 0.1639, 0.6639, 0], ["Ag", "2b", 0, 0, 0.5], ["Al", "4h", 0.3629, 0.8629, 0.5]], "relaxed_in": "r²SCAN", "starting_structure": "a calculated one from the Alexandria database"}, "values": {"unscreened_plasma_energy_of_free_electrons_eV": 2.61, "least_unscreened_plasma_energy_over_polarisations_eV": 2.16, "polarisation_of_plasmon_and_onset": "along c", "lowest_plasmon_eV": 14.46, "interband_onset_eV": null, "reflectance_percent": {"450 nm": 52, "550 nm": 54, "633 nm": 54, "650 nm": 54}, "permittivity_at_633_nm": {"ε1": 2.7, "ε2": 24}, "interband_ε2": {"0.5 eV": 47, "0.75 eV": 33, "1 eV": 22, "1.25 eV": 26, "1.5 eV": 28, "2 eV": 23, "3 eV": 11, "5 eV": 8.4}, "colour_CIELAB": {"L*": 78, "a*": -1, "b*": 2, "C*": 2}, "sunlight_absorbed_by_an_opaque_piece_percent": 46, "daylight_through_a_10_nm_film_percent": 21, "width_of_hyperbolic_range_eV": 0.0, "absorption_of_a_small_sphere_in_water_um2_per_um3": {"400 to 700 nm": 15, "700 to 1350 nm": 4.5}, "mean_interband_ε2_from_800_to_2500_nm": 30}, "ground_state": {"method": "r²SCAN", "program": "dft", "energy_above_hull_meV_per_atom": 43, "magnetic_order": "none"}, "notes_on_the_results": {"notes": ["The free electrons' plasma energy is 2.61 eV (2.2 across c and 3.3 along c). The plasmon is given for light polarised along c, where the crystal conducts best. That polarisation's ε₁ first rises through zero at 0.44 eV, but with an ε₂ of 45 that is too damped to count as a plasmon. The lowest zero that is sharp, or has little loss, is the plasmon at 14.46 eV.", "Up to 8 eV, the mean ε₂ of the transitions between bands has local peaks of 49 at 0.6 eV, 28 at 1.5 eV and 9.9 at 6.0 eV. For light polarised along c, the ε₂ of the transitions between bands is already over 1 at 0.3 eV, the lowest energy that is looked at, so no onset is given. A clear window, in which it stays under 1 just above the plasmon, is looked for only where the plasmon lies under 5 eV.", "At 633 nm, by axis, ε is 3.2 + 28i across c and 1.5 + 15i along c. Depending on the polarisation, it reflects 57% across c and 47% along c, a contrast of 10 points.", "The absorption of a small sphere of it in water has no strong, clear peak between 0.5 and 5 eV, but rises to 47 μm² per μm³ by 5 eV. The sphere's plasmon needs ε₁ near −3.5 and a small ε₂.", "From 2.12 eV to 3.95 eV, ε₁ is negative for one polarisation and positive for another, and that is the widest of several such stretches. But to count as hyperbolic it has to be larger in size than ε₂ in both, and no such range is 0.05 eV wide. Within that stretch it comes nearest at 2.92 eV, where ε is −3.8 + 13i across c and 2.4 + 8.3i along c."]}, "run_times": {"this_property": ["r²SCAN single point with independent-particle optics (10 atoms, 300 k-points, 150-point k-mesh for the optics, 128 bands, k·p interpolation between the k-points): 60 s on 4 vCPUs (AMD EPYC)."]}}